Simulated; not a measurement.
{"step": "HF* → F* + H*", "face": "tetragonal MoSi₂(110)", "about": "Part of a network of reactions for the thermal atomic layer deposition of MoSi2 on itself. The slab was cut from the crystal at rev-vdW-DF2's lattice (a = 3.215, c = 7.867 Å), and is 6.8 Å thick, with its lowest 50% of atoms held and Mo and Si outermost. In rev-vdW-DF2 its surface energy is 8% above that of the lowest face that was tried, (112), at chemical potentials midway between those of the film's equilibria with its two neighbouring solids. In rev-vdW-DF2's tests of this slab with Cl, CO and an adatom, a finer k-mesh than the energies' moved an energy of adsorption by up to 0.005 eV (0.2%), a wider cell (where the site was the same) by 0.007 eV (0.3%), and more held layers by 0.04 eV (2.1%), where the percentages are of those energies' mean size. The film is taken to be this form of the crystal, though it may grow in another, or be amorphous.", "method": "Plane-wave PAW DFT in our DFT code. rev-vdW-DF2 made the structures and vibrations, from starts that learned potentials proposed, and r²SCAN+rVV10, optB88-vdW and RPBE are single points on those structures. optB88-vdW is close kin to rev-vdW-DF2, so their agreement shows little, and RPBE has no dispersion, so it binds large fragments too weakly. A star marks what is adsorbed. Each fragment is alone in its cell on a clean face, where a film that grows is crowded and rough. Energies are electronic, with no zero-point energy unless they say so. The slab is Mo28Si56, with its lowest 42 atoms held, in a cell of 1.25 nm² by 22.5 Å, with a dipole correction. Its k-mesh is 2×2 shifted for structures and 3×3 for energies, which are extrapolated from a Gaussian smearing of 0.2 eV. Each energy had a search for lower electronic states. rev-vdW-DF2's also tested for a magnet, and the other methods have spin only where it found one. Wavenumbers are with the slab held still, so by the reduced mass the stretch of a bond to one of its atoms is too low, by up to about half where that atom is much the lighter. Reactants and products are each at their lowest found, and apart, from runs that aren't among those timed here. Free molecules and solids were relaxed in rev-vdW-DF2 too, in cells and meshes of their own, and each method has one cutoff for them and the slab. Atoms count as bonded within 1.22 times the sum of their covalent radii plus 0.1 Å, and hollows of different stacking aren't told apart.", "search": "The learned potential PET-MAD began 18 scans and 40 guesses with the bonds half made, and refined the lowest, which it also tried at 24 other places. Another learned potential climbed from 32 copies of the lowest tops. DFT tried 2 of the lowest paths, and a lower one may exist. Moves between sites and conformers are taken to be faster than the step. One calculator jumped between all these structures, which is the likely cause of any warning on its trajectory's energy.", "known_errors": ["Against 15 barriers of small molecules on Ru, Rh, Ir and NiAl, derived from measurements (three are those of functionals that match molecular beams, one of them RPBE), the mean absolute error was 0.41 eV (46% of the mean size) in rev-vdW-DF2, 0.50 (55%) in r²SCAN+rVV10, 0.35 (39%) in optB88-vdW and 0.16 (18%) in RPBE. On average rev-vdW-DF2 put the 7 from the gas 0.56 eV (77%) too low, the 5 splittings on the surface 0.29 eV (31%) too low and the 3 recombinations 0.28 eV (22%) too high. In rev-vdW-DF2, 29 differences between them of over 0.2 eV (0.87 on average) were 58% off, and 86% had the right sign. So rev-vdW-DF2 missed our pass mark (0.2 eV and 25%, with differences under 50% off and 85% right in sign). RPBE met it. Trends between faces are barely tested. No measured case had a halogen, a precursor or a large ligand, or was on Mo or a silicide.", "A random 162 steps were searched again on PET-MAD alone, about three times as hard and from another seed. In rev-vdW-DF2 its top was over 0.1 eV lower (about 14% of a typical barrier) in 24, and that much higher in 11. Only 10 of the lower ones were converged saddles that lead to the products, and those were at most 0.5 eV lower.", "As a test of the program alone, VASP made r²SCAN+rVV10 single points on the same structures for 1099 steps of smaller fragments without spin. Its barriers differed from our DFT code's by a mean 0.004 eV (0.6% of their mean size), and by at most 0.03."], "outcome": "The top is a saddle that was converged on DFT's forces, with a negative curvature along its mode. DFT relaxations from its two sides gave the structures before and after it. Those could stop at 0.05 eV/Å, so either may be a shelf and no true minimum.", "top_above_the_reactants_eV": {"rev-vdW-DF2": 0.37, "r²SCAN+rVV10": 0.45, "optB88-vdW": 0.37, "RPBE": 0.46, "range": "0.09 eV, 22% of their mean size (0.08 eV without RPBE)"}, "top_above_the_free_molecule_eV": {"rev-vdW-DF2": 0.01, "r²SCAN+rVV10": -0.01, "optB88-vdW": 0.0, "RPBE": 0.37, "range": "0.38 eV, of values near zero (0.02 eV without RPBE)", "signs": "too near zero to tell"}, "reaction_energy_eV": {"rev-vdW-DF2": -0.93, "r²SCAN+rVV10": -0.89, "optB88-vdW": -1.01, "RPBE": -0.81, "range": "0.20 eV, 22% of their mean size (0.12 eV without RPBE)", "signs": "agree"}, "rates": {"about": "By transition-state theory, at kT/h over the highest in free energy of the top and the two sides, with no tunnelling, diffusion or count of equivalent paths. Where two fragments meet, a constant is per site, and is to be multiplied by both coverages. The adsorbate's atoms vibrate harmonically on a rigid slab, with imaginary modes and those under 50 cm⁻¹ raised to that, which understates the entropy of what is loosely bound.", "°C": [200, 300, 400], "forward": {"rev-vdW-DF2_zero_point_change_to_the_top_eV": -0.13, "rev-vdW-DF2_prefactor_over_the_top_at_300_°C_per_s": "1.4e+12", "log10_rate_constant_per_s": {"rev-vdW-DF2": [9.6, 10.0, 10.3], "r²SCAN+rVV10": [8.7, 9.3, 9.7], "optB88-vdW": [9.6, 10.0, 10.4], "RPBE": [8.7, 9.3, 9.7], "range": [0.9, 0.7, 0.7], "range_without_RPBE": [0.9, 0.7, 0.7]}}, "backward": {"rev-vdW-DF2_zero_point_change_to_the_top_eV": -0.04, "rev-vdW-DF2_prefactor_over_the_top_at_300_°C_per_s": "3.9e+12", "log10_rate_constant_per_s": {"rev-vdW-DF2": [-0.9, 1.5, 3.2], "r²SCAN+rVV10": [-1.3, 1.2, 2.9], "optB88-vdW": [-1.7, 0.8, 2.6], "RPBE": [-0.5, 1.8, 3.4], "range": [1.2, 1.0, 0.8], "range_without_RPBE": [0.8, 0.7, 0.6]}}, "from_the_gas": {"about": "Of an ideal gas that is trapped at every collision, and then either leaves or takes this step, on 15 sites a nm².", "collisions_per_site_and_s_at_10_Pa": [18000.0, 16000.0, 15000.0], "log10_chance_per_collision": {"rev-vdW-DF2": [-1.4, -1.5, -1.6], "r²SCAN+rVV10": [-1.3, -1.4, -1.5], "optB88-vdW": [-1.3, -1.4, -1.5], "RPBE": [-5.3, -4.7, -4.3], "range": [4.0, 3.3, 2.8], "range_without_RPBE": [0.1, 0.1, 0.1]}}}, "in_rev-vdW-DF2": {"apart": {"HF*": "F to 1 Mo", "F*": "F to 1 Mo", "H*": "H to 1 Mo"}, "along_the_path": {"before": {"eV_against_the_top_on_the_structures_mesh": -0.38, "parting_F1–H2_Å": 0.96, "bonded": "F to 1 Mo"}, "top": {"eV_against_the_top_on_the_structures_mesh": 0.0, "parting_F1–H2_Å": 1.29, "bonded": "F to 1 Mo; H to 1 Mo and 1 Si"}, "after": {"eV_against_the_top_on_the_structures_mesh": -0.69, "parting_F1–H2_Å": 2.22, "bonded": "F to 1 Mo; H to 1 Mo and 1 Si"}}, "at_the_top": {"bonds_to_the_slab_Å": {"F1–Mo(s)": [2.2], "H2–Si(s)": [1.86], "H2–Mo(s)": [1.98]}, "bader_charge_e": -0.57, "bader_charges_e": {"F1": -0.67, "H2": 0.1}, "work_function_eV": {"clean": 4.45, "with_it": 4.76}, "d_band_centre_of_the_bonded_atoms_when_clean_eV": -0.11, "largest_move_of_a_slab_atom_Å": 0.1, "wavenumbers_cm-1": "1061i 101 194 368 593 1137", "structure_Å": "F1 0.00 0.00 2.13; H2 0.61 0.87 1.39; Mo(s) -0.15 -0.26 -0.05; Si(s) 1.54 1.78 0.06"}}, "notes": ["No barrier was sought between the gas and its adsorbed state."], "run_times": ["a search for a fragment's poses with the learned potential PET-MAD (86 atoms): 188 s on 16 vCPUs (AMD EPYC).", "a search for a step's saddles with the learned potential PET-MAD (86 atoms): 1,293 s on 16 vCPUs (Intel Xeon).", "rev-vdW-DF2 search for a saddle and its ends in our DFT code, with the learned potential PET-MAD choosing the steps (86 atoms): 1,820 s on 16 vCPUs (Intel Xeon).", "rev-vdW-DF2 relaxation of a slab in our DFT code (84 atoms): 23 s on 16 vCPUs (AMD EPYC).", "rev-vdW-DF2 single point on a slab in our DFT code, with a search for lower electronic states, 3 runs (84 to 86 atoms): 35 to 334 s each on 16 vCPUs (AMD EPYC, Intel Xeon).", "r²SCAN+rVV10 single point on a slab in our DFT code, with a search for lower electronic states, 2 runs (84 to 86 atoms): 251 to 253 s each on 16 vCPUs (Intel Xeon).", "optB88-vdW single point on a slab in our DFT code, with a search for lower electronic states, 2 runs (84 to 86 atoms): 63 to 74 s each on 16 vCPUs (AMD EPYC, Intel Xeon).", "RPBE single point on a slab in our DFT code, with a search for lower electronic states, 2 runs (84 to 86 atoms): 69 to 101 s each on 16 vCPUs (Intel Xeon).", "searches for saddles and their ends with a learned potential, and not DFT (86 atoms): 14 s on one shared H100.", "rev-vdW-DF2 force constants of an adsorbate by finite differences in our DFT code (86 atoms): 275 s on 16 vCPUs (Intel Xeon)."]}